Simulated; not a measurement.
{"formula": "Ba2InSn8", "space_group": "P-1", "property": "Bader charges", "method": {"name": "r²SCAN, with Bader's analysis of the density", "program": "our DFT code", "known_error": "In our tests on over 100 crystals, our DFT code's and VASP's mean charges of an element differed by 0.01 e in the median, and by about 0.3 e at most, in perchlorates, where our DFT code's match a calculation with all the electrons."}, "notes": ["Sites are numbered by element in the order of the structure's list, and are given only where an element's atoms differ by 0.05 e or more.", "A Bader charge is not an oxidation state: in a salt it's usually smaller, and in an alloy it also counts how the atoms share the space.", "Our own script averages the atoms' charges, and gives any maximum of the density on a bond between two like atoms of a non-metal or metalloid to those atoms.", "Electrons between the atoms, as in an electride, count as an atom's unless the density has a maximum there.", "The values leave out spin–orbit coupling.", "The remaining notes are on the crystal's structure and ground state.", "r²SCAN puts grey tin, the reference for Sn, about 0.1 eV per atom too far below white tin, the metal (against the real difference in Mehl et al., arXiv:2010.07168). So a metal's formation energy can be about 0.1 eV too high for each Sn atom, as our fit to measured intermetallics also finds, with a wide scatter. That changes its energy above the hull only where elemental Sn is a competing phase."], "caution": "The crystal's structure or ground state is in some doubt; see the notes after the results.", "structure": {"cell": {"a": 6.767, "b": 7.006, "c": 9.209, "alpha": 73.05, "beta": 87.05, "gamma": 57.83}, "sites": [["Ba", "2i", 0.2413, 0.1961, 0.6532], ["In", "1a", 0, 0, 0], ["Sn", "2i", 0.0579, 0.1745, 0.2644], ["Sn", "2i", 0.3194, 0.717, 0.5343], ["Sn", "2i", 0.3055, 0.4424, 0.2111], ["Sn", "2i", 0.4852, 0.2325, 0.9661]], "relaxed_in": "r²SCAN", "starting_structure": "a calculated one from the Alexandria database"}, "values": {"mean_charges_e": {"Ba": 1.21, "In": 0.04, "Sn": -0.31}, "charges_of_unlike_sites_e": {"Sn1": -0.18, "Sn2": -0.47, "Sn3": -0.32, "Sn4": -0.24}, "mean_basin_volumes_Å3": {"Ba": 28.9, "In": 27.7, "Sn": 33.2}}, "ground_state": {"method": "r²SCAN", "program": "our DFT code", "energy_above_hull_meV_per_atom": 97, "magnetic_order": "none"}, "notes_on_the_results": {"notes": ["The remaining notes are on the crystal's structure and ground state.", "The crystal's relaxation moved far from the starting structure."]}, "run_times": {"this_property": ["Our DFT code, r²SCAN single point with Bader charges (11 atoms, 280 k-points): 30 s on 16 vCPUs (AMD EPYC)."]}}